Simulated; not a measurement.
{"formula": "TiMnRh2", "space_group": "P4/mmm", "property": "electric field gradients and quadrupole couplings", "method": {"name": "r²SCAN", "program": "dft", "known_error": "In our tests on 74 crystals, none a known magnet or with a U, 83 quadrupole couplings lay typically 10% from the measured ones, but small ones can be far off, and in four salts with nearly degenerate d orbitals Fe's Mössbauer splittings were mostly 1.6 to 3 times too large."}, "notes": ["The gradients are for atoms at rest. Vzz is the tensor's principal value of largest size. A coupling is the size of eQVzz/h, for the isotope's tabulated quadrupole moment Q (Stone, IAEA, INDC(NDS)-0833, 2021).", "The gradients are those of the magnetic state, whose order, uneven filling of the orbitals or slight distortion can give a site a gradient or an asymmetry that the structure's symmetry forbids. Where it makes a site's atoms differ, the largest is given. An NQR line leaves out the hyperfine field of that order, which would split it.", "The remaining notes are on the crystal's structure and ground state.", "r²SCAN can give a metal moments that are too large, or that the real one lacks, and can choose the wrong order."], "caution": "Some of these results are doubtful; see the notes after them.", "structure": {"cell": {"a": 3.097, "c": 6.037}, "sites": [["Ti", "1a", 0, 0, 0], ["Mn", "1b", 0, 0, 0.5], ["Rh", "2h", 0.5, 0.5, 0.2416]], "relaxed_in": "r²SCAN", "starting_structure": "a calculated one from the Open Quantum Materials Database"}, "values": {"sites": {"Ti": {"Vzz_1e21_V_per_m2": 1.6, "asymmetry": 0.0, "isotope": "49Ti", "quadrupole_coupling_size_MHz": 9.57, "highest_NQR_line_MHz": 2.05}, "Mn": {"Vzz_1e21_V_per_m2": 0.56, "asymmetry": 0.0, "Vzz_axis": "along c", "isotope": "55Mn", "quadrupole_coupling_size_MHz": 4.5, "highest_NQR_line_MHz": 1.35}, "Rh": {"Vzz_1e21_V_per_m2": -3.93, "asymmetry": 0.0}}}, "ground_state": {"method": "r²SCAN", "program": "dft", "energy_above_hull_meV_per_atom": 7, "magnetic_order": "antiferromagnetic", "kind_of_order_is_decided_in_this_method": false}, "notes_on_the_results": {"notes": ["By Löwdin's projections, Mn's d orbitals hold 5.48 electrons, and dxy + dx²−y² − (dxz + dyz)/2 − dz² is 0.00, with z along the axis of Vzz. These counts move charge from anions to cations, so they compare only between sites with like neighbours, and to about 0.03 electron. A positive imbalance makes Vzz more positive, but uneven p orbitals, which aren't counted, often outweigh it.", "At Ti and Rh, a coarser mesh of k-points may change the gradient by up to a quarter, or by 0.04 × 10²¹ V/m² where it is small.", "The remaining notes are on the crystal's structure and ground state.", "The crystal lies 7 meV per atom above another structure of this formula, one from the Materials Project in space group Fm-3m.", "The magnetic order is undecided, since the lowest states are too close to rank with confidence."]}, "run_times": {"this_property": ["r²SCAN single point with electric field gradients, 2 runs (8 atoms, spin-polarised): 23 s (1,734 k-points) and 32 s (3,380 k-points) on 16 vCPUs (AMD EPYC).", "r²SCAN single point (8 atoms, 1,800 k-points, spin-polarised): 27 s on 16 vCPUs (AMD EPYC).", "Together these used 22 vCPU-minutes."]}}